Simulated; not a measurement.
{"formula": "GaPO4·H2O", "space_group": "C2/c", "property": "band gap", "method": {"name": "HSE06, without phonons or spin–orbit coupling, but for the values that name the coupling", "program": "dft"}, "values": {"band_gap_eV": 6.39, "gap_type": "direct", "valence_top_at": "Γ", "conduction_bottom_at": "Γ", "least_direct_gap_eV": 6.39, "band_gap_with_spin_orbit_eV": 6.39}, "structure": {"cell": {"a": 6.618, "b": 7.661, "c": 7.25, "beta": 114.6}, "sites": [["Ga", "4c", 0.25, 0.25, 0], ["H", "8f", 0.0915, 0.0412, 0.7003], ["P", "4e", 0, 0.4187, 0.25], ["O", "4e", 0, 0.8819, 0.25], ["O", "8f", 0.0271, 0.306, 0.0887], ["O", "8f", 0.2095, 0.4647, 0.8479]], "relaxed_in": "r²SCAN", "starting_structure": "a guess, made by putting other elements into another crystal's structure, and relaxing or resizing it with learned potentials"}, "ground_state": {"method": "r²SCAN", "program": "dft", "energy_above_hull_meV_per_atom": 0, "band_gap_eV": 5.15, "magnetic_order": "none"}, "notes_on_the_results": {"notes": ["Spin–orbit coupling doesn't change the gap in r²SCAN on this structure, and so is taken not to change HSE06's."], "on_the_method": {"known_error": "In our tests on 19 crystals other than halides to which it gave over 6 eV, HSE06 missed the measured gap, mostly an edge of absorption, by 0.65 eV on average, and was usually too narrow."}}, "run_times": {"this_property": ["HSE06 single point with band energies (18 atoms, 45 k-points, bands at 4 k-points): 14 s on 16 vCPUs (Intel Xeon).", "r²SCAN+SOC single point with band energies (18 atoms, 63 k-points, with a search for the band edges over many further k-points): 15 s on 16 vCPUs (Intel Xeon).", "Together these used 7.7 vCPU-minutes.", "Of these, the runs added for a study of the band edges with spin–orbit coupling (methods run: r²SCAN+SOC) used 4.0 vCPU-minutes.", "A calculation may also rest on runs that weren't added for it."]}}